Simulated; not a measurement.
{"material": "amorphous SiO₂/largely crystalline HfO₂ with an oxide layer of Ga, at 10.9×10¹⁴ cations/cm²", "family": "thinner and thicker dipole layers between amorphous silica and largely crystalline hafnia", "design": {"dopant": "Ga", "codopant": null, "share": 50, "cations": 12}, "added_cations_1e14_per_cm2": {"Ga": 10.88}, "method": "Learned potentials made this structure. NEP89 quenched the two films, and PET-MAD relaxed them, and then, with every mass set to 25 u, melted the middle of the stack at 5000 K, held it at 3200 K for 4.5 ps, cooled it to 1400 K in 9 ps and then to 100 K, and relaxed it. r²SCAN at 500 eV (PAW, Γ point, dipole correction) then relaxed it for up to 12 steps, towards 0.12 eV/Å. Atoms tagged 0 stayed where the potentials put them, and those tagged 2 moved as one body. The undoped stacks' and crystalline oxides' values were calculated beforehand in the DFT code, with the same PAW files. A threshold shift is the vacuum step of a blank, which is the same stack with a layer of HfO₂, less this stack's. The blank's layer has as many cations as this one. What HSE06 adds to the blank is taken from a blank with eight. No cell was tested for whether bonds still join the silica to the hafnia.", "check_against_measurements": "At this dose the method failed its check. With La, Al and Y, mean shifts from the blank were 0.37 V off, where predicting no shift gives 0.29, though the three came out in the measured order. From the stack with no layer, which wasn't the check's zero, they were 0.20 V off. The measured values were interpolated or scaled from other doses, and the other elements and quantities are unchecked at this one. No measured shift was compared for Ga.", "limits": "There is no silicon channel, gate metal or fixed charge, and the layer was put at the interface by hand. The potentials have no explicit long-range electrostatics. PET-MAD's energies favour large dipoles more than r²SCAN's do, so it probably exaggerates differences between layers. The slab's free faces can set its gap. The melt's height is fixed by an assumed volume for each oxide, which the added thickness mostly repeats.", "note": "This is one small glass. Its step scatters from glass to glass by 0.6 to 1.2 V, depending on the layer, so only the mean of many is a prediction. A state's shares are as the DFT code divides it among the atoms, and another division would give other shares.", "zero_of_the_shifts": "The blank only adds HfO₂ to HfO₂, which should shift nothing, yet its vacuum step lies 0.41 ± 0.05 V from that of the stack with no layer, for an unknown cause. So the zero of these shifts is unsure by about that much, and those from the blank were mostly more negative than the measured ones.", "threshold_shift_of_all_cells_V": {"mean": 0.132, "standard_error": 0.076, "cells": 128, "mean_from_the_stack_with_no_layer": 0.542}, "r2SCAN": {"vacuum_step_hafnia_less_silica_eV": -0.701, "slab_gap_eV": 3.446, "highest_filled_state_shares": {"O": 0.95, "Si": 0.0, "Hf": 0.05, "Ga": 0.0}, "lowest_empty_state_shares": {"O": 0.53, "Si": 0.07, "Hf": 0.0, "Ga": 0.39}, "threshold_shift_V": -1.054, "largest_force_left_eV_per_angstrom": 0.086, "dopants": {"Ga": {"effective_coordination_number": 4.03, "oxygen_bond_angstrom": 1.863, "share_of_its_oxygens_on_Si": 0.36, "share_of_its_oxygens_on_Hf": 0.42}}, "Si_O_Si_bridges": 42, "oxygens_on_one_Si": 12, "O_O_bonds": 0}, "structure_from_the_learned_potentials": {"cell_angstrom": [10.5, 10.5, 30.0], "elements": "O Si O Si O O O O O O Si O Si O O O O Si O Si O O O Si O O Si O O O O Si Si Si O O Si O Si O O O O O O O Si Si Si O Si O Si Si O Si O O O O Si O Si Si O O O O O O Si O O Hf O O Hf Hf Hf Hf O Hf O O Hf O Hf Hf Hf Hf O Hf O O O Hf O O Hf Hf O O O O O O O O O O O Hf Hf O O O O O Hf O Hf Hf O Hf Hf O O O Hf O O O O O O O Hf O O O O O O O O O O O O Ga O Ga O O Ga O Ga O Ga Ga O Ga O O O Ga O O Ga Ga O Ga Ga O", "tags": "011100111010010010100100011001100000111000110001110100000111101111111011211212222112122221111221122112222122121211212221211211122221121111121211111111111111111111111111111111", "positions_angstrom": [[3.092, 1.121, 7.822], [7.881, 7.841, 15.889], [5.178, 6.5, 10.071], [5.626, 7.962, 10.694], [2.183, 6.984, 6.031], [3.866, 6.94, 8.072], [1.609, 2.451, 9.446], [10.126, 7.485, 10.584], [4.698, 1.004, 10.566], [9.058, 6.115, 8.74], [3.551, 10.408, 10.973], [5.565, 9.463, 7.664], [1.804, 0.98, 8.788], [10.19, 5.388, 14.624], [3.583, 2.873, 6.008], [0.832, 9.074, 6.67], [9.71, 2.55, 10.458], [8.568, 6.41, 7.23], [2.288, 10.385, 9.883], [7.041, 9.083, 8.226], [3.903, 4.361, 8.305], [9.198, 7.045, 16.394], [1.005, 6.893, 8.343], [4.42, 4.039, 6.791], [9.868, 6.897, 6.341], [6.584, 7.648, 12.052], [7.152, 3.891, 12.259], [9.535, 0.22, 5.662], [8.294, 2.97, 8.291], [8.836, 9.756, 12.709], [4.302, 8.913, 10.949], [8.001, 0.454, 6.194], [0.483, 0.132, 6.396], [3.167, 1.306, 6.217], [6.786, 10.088, 5.456], [8.024, 4.979, 6.607], [2.337, 4.93, 11.884], [7.302, 1.468, 10.309], [0.607, 6.435, 13.792], [7.524, 7.674, 7.472], [7.779, 2.079, 6.016], [0.487, 0.898, 7.843], [6.797, 8.736, 9.794], [6.435, 5.19, 12.878], [7.997, 10.326, 7.724], [5.934, 3.531, 6.998], [3.774, 6.914, 6.427], [8.186, 2.769, 9.899], [6.081, 1.268, 11.405], [2.852, 0.442, 12.34], [7.532, 3.424, 6.94], [4.756, 7.063, 13.857], [3.947, 5.738, 9.178], [5.308, 9.598, 6.067], [4.627, 8.132, 5.716], [0.841, 7.464, 6.819], [4.285, 0.281, 5.65], [7.548, 4.063, 10.66], [5.823, 10.301, 15.322], [8.344, 9.258, 15.179], [0.609, 3.313, 10.335], [4.343, 5.45, 5.963], [10.449, 6.352, 9.474], [6.221, 6.697, 13.387], [1.552, 3.4, 11.745], [1.094, 5.866, 12.344], [3.356, 4.736, 13.08], [2.93, 5.395, 10.435], [9.949, 2.312, 15.796], [1.712, 0.873, 5.585], [9.785, 5.501, 16.219], [5.238, 4.849, 20.811], [3.81, 3.094, 22.537], [6.631, 4.794, 19.334], [0.043, 2.912, 18.644], [9.01, 8.34, 24.491], [1.231, 4.916, 18.937], [10.307, 3.089, 24.12], [2.396, 8.342, 23.019], [5.059, 3.09, 24.121], [6.531, 10.09, 22.729], [3.202, 3.099, 16.456], [7.226, 7.034, 14.619], [9.059, 6.589, 22.534], [6.665, 1.333, 19.124], [9.01, 1.342, 24.491], [10.307, 6.589, 24.119], [10.308, 10.088, 24.12], [7.644, 1.34, 23.016], [1.318, 8.369, 19.344], [2.748, 8.24, 20.864], [4.005, 3.125, 20.34], [7.744, 6.561, 19.07], [9.059, 10.088, 22.534], [3.761, 8.342, 24.495], [9.253, 6.605, 20.457], [2.829, 3.532, 18.555], [3.761, 4.846, 24.495], [2.395, 4.843, 23.02], [4.025, 6.494, 20.382], [4.941, 2.496, 16.097], [0.951, 4.84, 24.542], [3.761, 1.343, 24.494], [9.011, 4.841, 24.492], [1.282, 6.592, 22.73], [10.436, 4.783, 20.502], [9.061, 3.09, 22.533], [6.204, 8.339, 24.539], [7.893, 1.363, 20.849], [6.532, 3.089, 22.731], [7.527, 1.624, 17.223], [5.058, 10.089, 24.12], [1.337, 1.193, 19.067], [7.957, 8.298, 20.916], [6.203, 1.339, 24.542], [5.246, 8.269, 20.039], [1.282, 3.09, 22.732], [1.282, 10.092, 22.731], [7.645, 4.84, 23.016], [7.944, 4.832, 20.941], [2.394, 1.341, 23.02], [9.243, 10.068, 20.44], [7.744, 9.983, 19.076], [7.644, 8.34, 23.016], [4.153, 10.016, 20.238], [3.591, 5.154, 16.099], [5.136, 1.247, 20.574], [3.81, 10.091, 22.536], [5.058, 6.589, 24.12], [6.531, 6.589, 22.729], [3.81, 6.592, 22.535], [10.474, 8.396, 20.822], [2.617, 10.001, 18.999], [0.953, 8.34, 24.543], [5.492, 3.099, 18.924], [2.598, 1.556, 20.669], [9.365, 3.041, 20.483], [2.661, 4.87, 20.786], [8.568, 4.534, 16.667], [0.953, 1.339, 24.544], [1.877, 6.91, 14.621], [6.203, 4.838, 24.542], [5.127, 5.998, 18.584], [0.132, 10.018, 18.834], [8.543, 3.653, 13.024], [3.928, 8.177, 16.674], [10.422, 1.299, 20.633], [2.629, 6.621, 18.762], [0.639, 5.083, 17.023], [1.874, 1.822, 12.987], [5.255, 10.434, 18.352], [9.169, 8.202, 11.874], [7.642, 1.436, 14.386], [0.138, 6.748, 18.959], [6.944, 8.27, 19.165], [8.003, 3.201, 19.008], [7.183, 10.204, 13.861], [0.769, 9.953, 15.351], [0.951, 1.222, 15.584], [9.217, 2.365, 14.062], [0.141, 1.368, 13.425], [6.413, 1.519, 15.785], [6.218, 10.484, 12.354], [2.273, 2.383, 14.72], [10.152, 7.73, 13.426], [3.429, 6.007, 14.423], [0.399, 4.859, 9.941], [6.065, 2.666, 12.263], [10.002, 9.487, 14.233], [8.997, 2.866, 17.311], [1.958, 1.55, 17.133], [5.264, 9.349, 16.801], [3.911, 6.531, 17.314], [6.817, 8.197, 17.097]]}, "structure_after_r2SCAN": {"cell_angstrom": [10.5, 10.5, 30.0], "elements": "O Si O Si O O O O O O Si O Si O O O O Si O Si O O O Si O O Si O O O O Si Si Si O O Si O Si O O O O O O O Si Si Si O Si O Si Si O Si O O O O Si O Si Si O O O O O O Si O O Hf O O Hf Hf Hf Hf O Hf O O Hf O Hf Hf Hf Hf O Hf O O O Hf O O Hf Hf O O O O O O O O O O O Hf Hf O O O O O Hf O Hf Hf O Hf Hf O O O Hf O O O O O O O Hf O O O O O O O O O O O O Ga O Ga O O Ga O Ga O Ga Ga O Ga O O O Ga O O Ga Ga O Ga Ga O", "tags": "011100111010010010100100011001100000111000110001110100000111101111111011211212222112122221111221122112222122121211212221211211122221121111121211111111111111111111111111111111", "positions_angstrom": [[3.092, 1.121, 7.822], [8.115, 7.833, 15.753], [5.22, 6.473, 10.052], [5.694, 7.927, 10.66], [2.183, 6.984, 6.031], [3.866, 6.94, 8.072], [1.629, 2.443, 9.45], [10.076, 7.466, 10.576], [4.736, 0.968, 10.47], [9.058, 6.115, 8.74], [3.608, 10.361, 10.905], [5.565, 9.463, 7.664], [1.804, 0.98, 8.788], [10.346, 5.372, 14.48], [3.583, 2.873, 6.008], [0.832, 9.074, 6.67], [9.732, 2.54, 10.436], [8.568, 6.41, 7.23], [2.314, 10.355, 9.845], [7.041, 9.083, 8.226], [3.903, 4.361, 8.305], [9.419, 7.018, 16.255], [1.005, 6.893, 8.343], [4.42, 4.039, 6.791], [9.868, 6.897, 6.341], [6.797, 7.569, 11.954], [7.186, 3.835, 12.23], [9.535, 0.22, 5.662], [8.294, 2.97, 8.291], [8.817, 9.725, 12.562], [4.368, 8.866, 10.902], [8.001, 0.454, 6.194], [0.483, 0.132, 6.396], [3.167, 1.306, 6.217], [6.786, 10.088, 5.456], [8.024, 4.979, 6.607], [2.372, 4.925, 11.851], [7.334, 1.438, 10.272], [0.688, 6.497, 13.67], [7.524, 7.674, 7.472], [7.779, 2.079, 6.016], [0.487, 0.898, 7.843], [6.845, 8.733, 9.786], [6.479, 5.134, 12.862], [7.997, 10.326, 7.724], [5.934, 3.531, 6.998], [3.774, 6.914, 6.427], [8.208, 2.748, 9.887], [6.1, 1.228, 11.346], [2.946, 0.387, 12.281], [7.532, 3.424, 6.94], [4.898, 7.11, 13.714], [3.947, 5.738, 9.178], [5.308, 9.598, 6.067], [4.627, 8.132, 5.716], [0.841, 7.464, 6.819], [4.285, 0.281, 5.65], [7.553, 4.038, 10.631], [5.976, 10.266, 15.182], [8.529, 9.257, 15.06], [0.623, 3.318, 10.322], [4.343, 5.45, 5.963], [10.446, 6.352, 9.474], [6.362, 6.656, 13.33], [1.578, 3.41, 11.719], [1.154, 5.906, 12.232], [3.416, 4.772, 13.023], [2.942, 5.396, 10.403], [10.141, 2.239, 15.607], [1.712, 0.873, 5.585], [9.995, 5.469, 16.082], [5.576, 4.796, 20.607], [4.164, 3.021, 22.327], [6.949, 4.73, 19.123], [0.334, 2.828, 18.441], [9.364, 8.268, 24.282], [1.528, 4.852, 18.736], [10.661, 3.016, 23.91], [2.75, 8.269, 22.809], [5.413, 3.017, 23.912], [6.885, 10.017, 22.52], [3.367, 3.102, 16.231], [7.408, 7.011, 14.509], [9.414, 6.516, 22.324], [6.964, 1.265, 18.949], [9.364, 1.27, 24.282], [10.661, 6.516, 23.91], [10.662, 10.016, 23.911], [7.998, 1.267, 22.806], [1.628, 8.3, 19.154], [3.073, 8.171, 20.66], [4.33, 3.071, 20.134], [8.048, 6.503, 18.878], [9.413, 10.016, 22.325], [4.115, 8.27, 24.285], [9.57, 6.532, 20.251], [3.121, 3.474, 18.331], [4.115, 4.773, 24.286], [2.749, 4.77, 22.81], [4.35, 6.433, 20.189], [5.095, 2.495, 15.87], [1.305, 4.767, 24.332], [4.115, 1.27, 24.284], [9.365, 4.768, 24.283], [1.636, 6.519, 22.521], [10.767, 4.708, 20.299], [9.415, 3.017, 22.324], [6.558, 8.266, 24.33], [8.238, 1.294, 20.642], [6.886, 3.016, 22.521], [7.719, 1.598, 17.02], [5.412, 10.016, 23.911], [1.646, 1.112, 18.895], [8.284, 8.237, 20.703], [6.557, 1.266, 24.333], [5.555, 8.215, 19.842], [1.636, 3.017, 22.523], [1.636, 10.019, 22.522], [7.999, 4.767, 22.806], [8.281, 4.757, 20.721], [2.748, 1.268, 22.81], [9.564, 10.006, 20.231], [8.05, 9.927, 18.875], [7.998, 8.267, 22.807], [4.452, 9.974, 20.053], [3.768, 5.158, 15.913], [5.476, 1.189, 20.4], [4.164, 10.018, 22.326], [5.412, 6.516, 23.91], [6.885, 6.516, 22.52], [4.164, 6.52, 22.326], [10.794, 8.33, 20.619], [2.917, 9.931, 18.806], [1.307, 8.267, 24.334], [5.796, 3.039, 18.729], [2.953, 1.469, 20.459], [9.69, 2.965, 20.28], [2.996, 4.796, 20.575], [8.785, 4.501, 16.544], [1.307, 1.266, 24.334], [1.964, 7.003, 14.475], [6.557, 4.766, 24.332], [5.431, 5.923, 18.375], [0.432, 9.954, 18.631], [8.593, 3.628, 12.969], [4.158, 8.116, 16.486], [10.766, 1.228, 20.454], [2.93, 6.555, 18.582], [0.872, 5.018, 16.833], [1.918, 1.747, 12.86], [5.52, 10.392, 18.181], [8.987, 8.085, 11.833], [7.767, 1.393, 14.218], [0.441, 6.682, 18.76], [7.249, 8.213, 18.981], [8.306, 3.111, 18.821], [7.282, 10.169, 13.728], [0.939, 9.926, 15.094], [1.153, 1.148, 15.496], [9.345, 2.293, 13.899], [0.169, 1.255, 13.138], [6.56, 1.493, 15.628], [6.22, 10.434, 12.275], [2.356, 2.35, 14.548], [10.177, 7.739, 13.31], [3.521, 6.107, 14.305], [0.411, 4.847, 9.895], [6.084, 2.62, 12.216], [10.112, 9.561, 13.995], [9.227, 2.811, 17.126], [2.221, 1.476, 16.954], [5.485, 9.292, 16.659], [4.198, 6.478, 17.149], [7.039, 8.149, 16.956]]}, "run_times": ["melt and quench of 2 cells with the learned potential PET-MAD, 64 runs (174 atoms): 2,351 to 6,699 s each on 4 vCPUs (AMD EPYC, Intel Xeon).", "r²SCAN relaxation, 128 runs (174 atoms): 99 to 1,350 s each on 16 vCPUs (AMD EPYC, Intel Xeon).", "HSE06 single point, 4 runs (174 atoms): 418 to 975 s each on 16 vCPUs (AMD EPYC, Intel Xeon)."]}